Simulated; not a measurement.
{"formula": "Sr2Au4Al3Sn", "space_group": "P-4m2", "property": "relaxed structure and formation energy", "method": {"name": "r²SCAN", "program": "our DFT code", "known_error": "On alloys and other crystals with few anions or none in our tests, it missed measured formation enthalpies by 0.05 eV per atom and volumes by 1.5% on average. Its competing phases and elements may have used any of our builds. Put on one zero, their energies agreed within 0.13 meV per atom in nine of ten, but about one magnetic run in fifty ended in another state."}, "notes": ["A learned potential took the relaxation's first steps, and DFT finished it. No distortion of lower symmetry was looked for, except any that an order of spins or orbitals brings, so the crystal may be unstable against one.", "The values with spin–orbit coupling rest on a further run, with no atom moved. All the others leave it out. In our tests on six compounds, our DFT code and VASP differed by 0.01 eV per atom on average in the coupling's effect on the formation energy.", "The hull is built from a list of measured and predicted phases of these elements, in the same method. Most of those were relaxed by a learned potential and then loosely by DFT, which in a few left the potential's cell as it was.", "In our tests the cohesive energies of 22 transition metals missed by 0.4 eV per atom on average, and a compound carries its elements' errors in proportion.", "The states at the Fermi level are averaged over about 0.1 eV.", "A label such as Au1 counts that element's sites, in the structure's order.", "The formation energy is relative to fcc Sr (ferromagnetic in r²SCAN, unlike the real metal; the moments lower that metal by about 8 meV per Sr atom), fcc Au, fcc Al and grey Sn.", "Our list of phases has no other structure of this formula, so none was compared.", "r²SCAN puts grey tin, the reference for Sn, about 0.1 eV per atom too far below white tin, the metal (against the real difference in Mehl et al., arXiv:2010.07168). So a metal's formation energy can be about 0.1 eV too high for each Sn atom, as our fit to measured intermetallics also finds, with a wide scatter. That changes its energy above the hull only where elemental Sn is a competing phase."], "structure": {"cell": {"a": 4.537, "c": 10.737}, "sites": [["Sr", "2g", 0, 0.5, 0.2441], ["Au", "1a", 0, 0, 0], ["Au", "1b", 0.5, 0.5, 0], ["Au", "2g", 0, 0.5, 0.6452], ["Al", "1c", 0.5, 0.5, 0.5], ["Al", "2g", 0, 0.5, 0.883], ["Sn", "1d", 0, 0, 0.5]], "relaxed_in": "r²SCAN", "before_relaxation": {"source": "a calculated one from the Alexandria database", "space_group": "P-4m2", "cell": {"a": 4.557, "c": 10.891}, "sites": [["Sr", "2g", 0, 0.5, 0.2427], ["Au", "1a", 0, 0, 0], ["Au", "1b", 0.5, 0.5, 0], ["Au", "2g", 0, 0.5, 0.6473], ["Al", "1c", 0.5, 0.5, 0.5], ["Al", "2g", 0, 0.5, 0.8828], ["Sn", "1d", 0, 0, 0.5]]}}, "values": {"formation_energy_eV_per_atom": -0.662, "energy_above_hull_meV_per_atom": 40, "cohesive_energy_eV_per_atom": 3.79, "band_gap_eV": 0.0, "states_at_fermi_level_per_eV_per_atom": 0.35, "unenhanced_sommerfeld_coefficient_mJ_per_K2_per_mol_of_atoms": 0.83, "density_g_per_cm3": 8.74, "volume_Å3_per_atom": 22.1, "magnetic_order": "none", "formation_energy_with_spin_orbit_eV_per_atom": -0.685, "band_gap_with_spin_orbit_eV": 0.0, "states_at_fermi_level_with_spin_orbit_per_eV_per_atom": 0.36, "dimensions_of_bonding": 3, "is_polar": false, "nearest_neighbours_Å": {"Au–Al": 2.55, "Au–Sn": 2.75, "Sr–Au": 3.42}, "neighbours": {"Sr": "8 Au (4 at 3.42 and 4 at 3.47 Å), 6 Al (4 at 3.49 and 2 at 3.56 Å) and 2 Sn at 3.56 Å", "Au1 and Au2": "4 Al at 2.59 Å, 4 Au at 3.21 Å and 4 Sr at 3.47 Å", "Au3": "3 Al (1 at 2.55 and 2 at 2.75 Å), 2 Sn at 2.75 Å and 4 Sr at 3.42 Å", "Al1": "4 Au at 2.75 Å, 4 Sn at 3.21 Å and 4 Sr at 3.56 Å [distorted cuboctahedron]", "Al2": "5 Au (1 at 2.55 and 4 at 2.59 Å) and 4 Sr at 3.49 Å", "Sn": "4 Au at 2.75 Å, 4 Al at 3.21 Å and 4 Sr at 3.56 Å [distorted cuboctahedron]"}, "lowest_mixture_of_other_formulas": [{"formula": "SrAu3Al4", "space_group": "P4/mmm", "share_of_atoms": 0.4, "formation_energy_eV_per_atom": -0.62, "structure_is_from": "Alexandria"}, {"formula": "SrAu3Al2", "space_group": "Pnma", "share_of_atoms": 0.3, "formation_energy_eV_per_atom": -0.698, "structure_is_from": "the Materials Project"}, {"formula": "SrAuSn", "space_group": "Pnma", "share_of_atoms": 0.3, "formation_energy_eV_per_atom": -0.815, "structure_is_from": "the Materials Project"}], "energy_above_that_mixture_meV_per_atom": 40}, "notes_on_the_results": {"notes": ["No lower state came from starting with parallel spins."]}, "run_times": {"relaxation_and_ground_state": ["The learned potential PET-MAD, first guess at the structure, which DFT may not use (10 atoms): 12 s on 4 vCPUs (AMD EPYC).", "Our DFT code, r²SCAN single point, 5 runs (10 atoms): from 13 s (144 k-points, light settings) to 25 s (144 k-points, spin-polarised, light settings) on 4 vCPUs (AMD EPYC), summing to 1.7 min.", "Our DFT code, r²SCAN relaxation, 2 runs (10 atoms): 12 s (192 k-points, 5 steps) and 14 s (384 k-points, 4 steps) on 16 vCPUs (AMD EPYC).", "Our DFT code, r²SCAN single point with band energies (10 atoms, 196 k-points, bands at 121 k-points): 18 s on 16 vCPUs (AMD EPYC).", "Our DFT code, r²SCAN single point with density of states (10 atoms, 147 k-points, 1,176-point k-mesh for the density of states): 9 s on 16 vCPUs (AMD EPYC).", "Our DFT code, r²SCAN+SOC single point with density of states (10 atoms, 147 k-points, 1,176-point k-mesh for the density of states): 47 s on 16 vCPUs (AMD EPYC).", "Together these used 34 vCPU-minutes."]}}